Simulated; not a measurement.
{"formula": "Cs2Te3", "space_group": "Cmc2_1", "property": "point defect", "of": {"defect": "As on Te's site", "site": ["Te", "4a", 0, 0.2808, 0.6539]}, "method": {"name": "r²SCAN+rVV10 supercell at one k-point, searched from several starting structures in PBEsol, corrected for its size, and set against HSE06's band edges", "program": "VASP 6.6.1, with our DFT code for the band edges and the permittivity, and pydefect 0.10.1 for the correction", "known_error": "Twenty-four acceptors' levels were 0.26 eV from measured ones on average, and mostly too deep; formation energies were 0.5 eV off for Schottky and Frenkel pairs, nearly all in halides, and a like calculation of neutral oxygen vacancies was 0.8 eV off."}, "notes": ["The remaining notes are on the crystal's structure and ground state.", "Without spin–orbit coupling, a narrow gap in r²SCAN+rVV10 of a compound of Sb, Te, Hg or Tl can be too wide as well as too narrow."], "caution": "Some of these results are doubtful; see the notes after them.", "values": {"host_band_gap_eV": 1.16, "stable_charges": [1, 0, -1], "transition_levels": [{"charges": "+1/0", "above_valence_band_eV": 0.16, "below_conduction_band_eV": 1.0}, {"charges": "0/-1", "above_valence_band_eV": 1.13, "below_conduction_band_eV": 0.03}], "formation_energy_with_fermi_level_at_valence_band_top_eV": {"+1": 0.33, "0": 0.49, "-1": 1.62}, "formation_energy_with_fermi_level_in_mid_gap_eV": 0.49, "growth_for_these_energies": {"favours_the_defect": "most", "chemical_potentials_from_elements_at_0_K_eV": {"As": -0.04, "Te": -0.21}, "in_equilibrium_with": ["solid Cs₂Te₂ from the Materials Project", "solid CsAs₂Te (structure by analogy)"]}, "unpaired_electrons": {"+1": 0, "0": 1, "-1": 0}}, "structure": {"cell": {"a": 8.581, "b": 12.132, "c": 8.567}, "sites": [["Cs", "4a", 0, 0.0802, 0], ["Cs", "4a", 0, 0.4095, 0.2168], ["Te", "4a", 0, 0.2808, 0.6539], ["Te", "8b", 0.2495, 0.3326, 0.8516]], "relaxed_in": "r²SCAN+rVV10", "starting_structure": "a calculated one from the Materials Project"}, "ground_state": {"method": "r²SCAN+rVV10", "program": "our DFT code", "energy_above_hull_meV_per_atom": 0, "magnetic_order": "none"}, "notes_on_the_results": {"notes": ["Charges from +1 to −1 were calculated, in a supercell of 50 atoms whose images lie 12.1 Å apart. There, at one mean-value k-point, away from Γ, VASP relaxed ten defect structures with PBEsol, and then, with r²SCAN+rVV10, the best at each charge that the defect held. A relaxation stops, often at its first step in the second functional, once it is predicted to gain under 4 meV more in the first or 8 meV in the second, and that gain is counted. One that runs out of steps may have up to 50 meV left. The size correction (after Kumagai and Oba) uses a static permittivity of 6.0 to 14.5 by axis. Of two sites it is on the one that is lowest at a charge of −1, by 0.16 eV in PBEsol. Its other charges were started only there, and on another site its levels may differ.", "Aligned by the mean electrostatic potential, HSE06's valence-band top lies 0.28 eV below r²SCAN+rVV10's, and its conduction-band bottom 0.13 eV above r²SCAN+rVV10's, whose gap is 0.76 eV with the supercell's settings. These values leave out spin–orbit coupling, which narrows the ground state's gap by 0.05 eV. Unless it is said below, a deep level stays put while those edges move, so its depth changes by that edge's shift.", "At a charge of −1, it has 2 Te at 2.64 Å, where Te had 2 Te at 2.80 Å. At a charge of 0, with one unpaired electron and 58% of the atoms' spin on one As, it has 2 Te at 2.57 Å, where Te had 2 Te at 2.80 Å. At a charge of +1, it has 2 Te at 2.53 to 2.56 Å, where Te had 2 Te at 2.80 Å, and lies 0.6 Å off the site.", "The level (+1/0) lies inside r²SCAN's own valence band, and would leave the gap if it moved with that edge to HSE06's. The level (0/−1) lies inside r²SCAN's own conduction band, and would leave the gap if it moved with that edge to HSE06's. The level (0/−1) lies so near the conduction-band bottom that the charge −1 may not be stable. Only the nearest neighbours are listed, so longer bonds may be left out."]}, "run_times": {"this_property": ["Our DFT code, r²SCAN single point, 2 runs (10 atoms): 14 s (3×3×3 k-mesh) and 29 s (90 k-points) on 4 vCPUs (AMD EPYC).", "Our DFT code, r²SCAN single point with band energies (10 atoms, 60 k-points, bands at 78 k-points): 23 s on 16 vCPUs (AMD EPYC).", "Our DFT code, r²SCAN single point with band energies (10 atoms, 60 k-points, bands at 17 k-points): 37 s on 4 vCPUs (AMD EPYC).", "Our DFT code, HSE06 single point with band energies (10 atoms, 48 k-points, bands at 3 k-points): 2.4 min on 32 vCPUs (Intel Xeon).", "Our DFT code, r²SCAN single point with band energies (10 atoms, 48 k-points, bands at 4 k-points): 20 s on 4 vCPUs (AMD EPYC).", "Our DFT code, r²SCAN DFPT Γ-point phonons, permittivity and Born charges with their ground state (10 atoms, 60 k-points, 240-point k-mesh for the density and further k-points of its own for the field's response): 5.3 min on 16 vCPUs (Intel Xeon).", "pydefect, finite-size charge corrections, 9 runs: 2 s each on 4 vCPUs (Intel Xeon), summing to 18 s.", "Its runs, timed or not, include those on the perfect crystal, and any on an element, but not those behind its hull of competing phases."]}}